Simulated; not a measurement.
{"material": "Zn₀.₈₁₂₅Mg₀.₁₈₇₅Se₀.₁₈₇₅Te₀.₈₁₂₅/GaSb on GaSb(110)", "family": "junctions between semiconductors of different families", "design": {"substrate": "GaSb", "face": "110", "first": "Zn0.8125Mg0.1875Se0.1875Te0.8125", "second": "GaSb"}, "junction": "Zn₀.₈₁₂₅Mg₀.₁₈₇₅Se₀.₁₈₇₅Te₀.₈₁₂₅/GaSb on GaSb(110)", "substrate": "GaSb", "face": "110", "method": "VASP. Each layer is strained to the substrate's lattice and relaxed in r²SCAN+rVV10. Its band edges are HSE06's, plus the shift that spin–orbit coupling gives the valence edge in r²SCAN. A superlattice of the two, relaxed in r²SCAN, lines them up. An alloy's conduction edge is the centre of its lowest unfolded valley. Its valence edge comes from the centre of its cell's three top levels, split again by the standard three-band formula, with its parents' calculated splitting under this strain and the cell's own strength of spin–orbit coupling.", "check_against_measurements": {"summary": "Against 14 measured junctions between families, the barrier for holes missed by 0.38 eV on average and by up to 0.75. Ten have germanium or its tin alloy as one side, six of them from one laboratory, and all ten steps came out too large in size. Only two join a III–V to a II–VI, and both came out about 0.2 eV too small. The other two, with silicon and copper chloride, came out 0.6 eV too small, and silicon-rich layers were left out of these rules after that was seen. Ten were measured on (001), where the offset depends on the interface's make-up, and all were calculated on (110). Barriers for electrons missed by 0.34 on average, their changes were no better than predicting none, and the gaps weren't scored.", "properties": {"barrier for holes": {"bar": "missed, with values 0.38 eV off on average against a bar of 0.34, though its error in a change is 0.17 where predicting no change has 0.49", "least_change_taken_as_resolved": "0.65 eV"}}, "failed": {"barrier for electrons": "an error in a change of 0.34 eV, against a bar of 0.17 and 0.33 for predicting no change"}}, "limits": "The atoms are at rest and the interfaces abrupt. Each layer is taken as coherent and uniform, whether or not it could be grown so. This method's gaps are mostly too small, by up to about 0.3 eV in cubic III–V compounds, 0.5 in cubic II–VI ones and 0.9 in ZnO, so it can close a narrow gap that is really open. Real interfaces between families mix and dope each other, which is left out. Against the centre of the top levels in cells of 256 atoms, in r²SCAN without spin–orbit coupling, an alloy's valence edge was mostly within 0.04 eV, but up to 0.12 too low in alloys of very unlike anions, whose highest, partly localised level lay up to 0.18 above it. The small cell also mixes the valleys, so the conduction edge can lie 0.3 eV above the cell's lowest level, and is then uncertain by about 0.1.", "definition": "A barrier is the step in energy that a carrier meets in passing from the first layer into the second, as the mean of the superlattice's two interfaces. For electrons it is the second layer's conduction edge less the first's, and for holes the first layer's valence edge less the second's.", "barriers_eV": {"HSE06": {"electrons": -0.288, "holes": -1.024}, "HSE06 with spin–orbit coupling": {"electrons": -0.288, "holes": -1.018}}, "alignment_as_calculated": "of type I, with both carriers in the second layer, though its smaller barrier is near enough to zero for the method's error to change the type", "first_layer": {"material": "Zn0.8125Mg0.1875Se0.1875Te0.8125", "cell": "one special quasirandom structure of 32 atoms", "unstrained_a_by_Vegards_law_A": 6.07, "mean_strain_in_plane_percent": 0.64, "strain_along_growth_axis_percent": -0.27, "mean_tensile_stress_in_plane_GPa": 0.7, "mean_bond_lengths_A": {"Mg–Se": 2.569, "Mg–Te": 2.763, "Zn–Se": 2.513, "Zn–Te": 2.644}, "band_gap_eV": {"HSE06": 2.128, "HSE06 with spin–orbit coupling": 1.899}, "HSE06_valleys_above_conduction_edge_eV": {"Γ": [0.0], "L": [0.68, 0.72, 0.83, 0.82], "X": [1.01, 1.01, 0.95], "Δ": [1.04, 1.04, 1.02]}, "splitting_of_top_two_valence_bands_from_its_parents_under_this_strain_eV": 0.047, "small_cells_own_highest_level_above_the_valence_edge_eV": 0.001, "structure_before_relaxing": {"cell_A": [[8.639, 0.0, 0.0], [0.0, 12.218, 0.0], [0.0, 0.0, 8.551]], "symbols": ["Zn", "Se", "Zn", "Te", "Mg", "Te", "Zn", "Te", "Zn", "Se", "Zn", "Te", "Mg", "Te", "Zn", "Te", "Zn", "Se", "Zn", "Te", "Zn", "Te", "Zn", "Te", "Zn", "Te", "Zn", "Te", "Mg", "Te", "Zn", "Te"], "positions_A": [[0.0, 0.0, 1.069], [0.0, 1.527, 3.207], [2.16, 3.054, 3.207], [2.16, 4.582, 1.069], [0.0, 0.0, 5.345], [0.0, 1.527, 7.482], [2.16, 3.054, 7.482], [2.16, 4.582, 5.345], [0.0, 6.109, 1.069], [0.0, 7.636, 3.207], [2.16, 9.164, 3.207], [2.16, 10.691, 1.069], [0.0, 6.109, 5.345], [0.0, 7.636, 7.482], [2.16, 9.164, 7.482], [2.16, 10.691, 5.345], [4.32, 0.0, 1.069], [4.32, 1.527, 3.207], [6.48, 3.054, 3.207], [6.48, 4.582, 1.069], [4.32, 0.0, 5.345], [4.32, 1.527, 7.482], [6.48, 3.054, 7.482], [6.48, 4.582, 5.345], [4.32, 6.109, 1.069], [4.32, 7.636, 3.207], [6.48, 9.164, 3.207], [6.48, 10.691, 1.069], [4.32, 6.109, 5.345], [4.32, 7.636, 7.482], [6.48, 9.164, 7.482], [6.48, 10.691, 5.345]]}, "structure_after_relaxing": {"cell_A": [[8.639, 0.0, 0.0], [0.0, 12.218, 0.0], [0.0, 0.0, 8.561]], "symbols": ["Zn", "Se", "Zn", "Te", "Mg", "Te", "Zn", "Te", "Zn", "Se", "Zn", "Te", "Mg", "Te", "Zn", "Te", "Zn", "Se", "Zn", "Te", "Zn", "Te", "Zn", "Te", "Zn", "Te", "Zn", "Te", "Mg", "Te", "Zn", "Te"], "positions_A": [[0.001, 0.064, 1.17], [0.0, 1.591, 3.102], [2.178, 2.88, 3.163], [2.152, 4.579, 1.121], [0.0, 0.119, 5.197], [0.0, 1.546, 7.572], [2.16, 3.034, 7.552], [2.122, 4.408, 5.31], [-0.0, 6.164, 1.163], [0.0, 7.716, 3.117], [2.089, 9.112, 3.175], [2.15, 10.761, 1.128], [-0.001, 6.187, 5.192], [0.0, 7.697, 7.55], [2.161, 9.234, 7.541], [2.2, 10.666, 5.312], [4.321, 0.057, 1.181], [4.32, 1.51, 3.198], [6.462, 2.881, 3.163], [6.487, 4.579, 1.121], [4.32, 0.04, 5.229], [4.32, 1.499, 7.502], [6.48, 3.034, 7.552], [6.516, 4.409, 5.31], [4.32, 6.084, 1.095], [4.32, 7.68, 3.161], [6.551, 9.112, 3.175], [6.491, 10.761, 1.128], [4.318, 6.045, 5.366], [4.319, 7.701, 7.578], [6.478, 9.234, 7.541], [6.439, 10.666, 5.313]]}}, "second_layer": {"material": "GaSb", "cell": "four atoms", "unstrained_a_by_Vegards_law_A": 6.109, "mean_strain_in_plane_percent": 0.0, "strain_along_growth_axis_percent": 0.0, "mean_tensile_stress_in_plane_GPa": -0.1, "mean_bond_lengths_A": {"Ga–Sb": 2.645}, "band_gap_eV": {"HSE06": 0.815, "HSE06 with spin–orbit coupling": 0.593}, "HSE06_valleys_above_conduction_edge_eV": {"Γ": [-0.0], "L": [0.19, 0.19, 0.19, 0.19], "Δ": [0.55, 0.55, 0.55], "X": [0.6, 0.6, 0.6]}, "r2SCAN_splitting_of_top_two_valence_bands_eV": 0.0, "structure_before_relaxing": {"cell_A": [[4.32, 0.0, 0.0], [0.0, 6.109, 0.0], [0.0, 0.0, 4.32]], "symbols": ["Ga", "Sb", "Ga", "Sb"], "positions_A": [[0.0, 0.0, 1.08], [0.0, 1.527, 3.24], [2.16, 3.054, 3.24], [2.16, 4.582, 1.08]]}, "structure_after_relaxing": {"cell_A": [[4.32, 0.0, 0.0], [0.0, 6.109, 0.0], [0.0, 0.0, 4.32]], "symbols": ["Ga", "Sb", "Ga", "Sb"], "positions_A": [[0.0, 0.0, 1.08], [0.0, 1.527, 3.24], [2.16, 3.054, 3.24], [2.16, 4.582, 1.08]]}}, "superlattice_before_relaxing": {"cell_A": [[8.639, 0.0, 0.0], [0.0, 12.218, 0.0], [0.0, 0.0, 34.401]], "symbols": ["Zn", "Se", "Zn", "Te", "Mg", "Te", "Zn", "Te", "Zn", "Se", "Zn", "Te", "Mg", "Te", "Zn", "Te", "Zn", "Se", "Zn", "Te", "Zn", "Te", "Zn", "Te", "Zn", "Te", "Zn", "Te", "Mg", "Te", "Zn", "Te", "Zn", "Se", "Zn", "Te", "Mg", "Te", "Zn", "Te", "Zn", "Se", "Zn", "Te", "Mg", "Te", "Zn", "Te", "Zn", "Se", "Zn", "Te", "Zn", "Te", "Zn", "Te", "Zn", "Te", "Zn", "Te", "Mg", "Te", "Zn", "Te", "Ga", "Sb", "Ga", "Sb", "Ga", "Sb", "Ga", "Sb", "Ga", "Sb", "Ga", "Sb", "Ga", "Sb", "Ga", "Sb", "Ga", "Sb", "Ga", "Sb", "Ga", "Sb", "Ga", "Sb", "Ga", "Sb", "Ga", "Sb", "Ga", "Sb", "Ga", "Sb", "Ga", "Sb", "Ga", "Sb", "Ga", "Sb", "Ga", "Sb", "Ga", "Sb", "Ga", "Sb", "Ga", "Sb", "Ga", "Sb", "Ga", "Sb", "Ga", "Sb", "Ga", "Sb", "Ga", "Sb", "Ga", "Sb", "Ga", "Sb", "Ga", "Sb", "Ga", "Sb"], "positions_A": [[0.001, 0.064, 1.17], [0.0, 1.591, 3.102], [2.178, 2.88, 3.163], [2.152, 4.579, 1.121], [0.0, 0.119, 5.197], [-0.0, 1.546, 7.572], [2.16, 3.034, 7.552], [2.122, 4.408, 5.31], [8.639, 6.164, 1.163], [0.0, 7.716, 3.117], [2.089, 9.112, 3.175], [2.15, 10.761, 1.128], [8.639, 6.187, 5.192], [0.0, 7.697, 7.55], [2.161, 9.234, 7.541], [2.2, 10.666, 5.312], [4.321, 0.057, 1.181], [4.32, 1.51, 3.198], [6.462, 2.881, 3.163], [6.487, 4.579, 1.121], [4.32, 0.04, 5.229], [4.32, 1.499, 7.502], [6.48, 3.034, 7.552], [6.516, 4.409, 5.31], [4.32, 6.084, 1.095], [4.32, 7.68, 3.161], [6.551, 9.112, 3.175], [6.491, 10.761, 1.128], [4.318, 6.045, 5.366], [4.319, 7.701, 7.578], [6.478, 9.234, 7.541], [6.439, 10.666, 5.313], [0.001, 0.064, 9.731], [0.0, 1.591, 11.663], [2.178, 2.88, 11.724], [2.152, 4.579, 9.683], [0.0, 0.119, 13.758], [-0.0, 1.546, 16.133], [2.16, 3.034, 16.113], [2.122, 4.408, 13.871], [8.639, 6.164, 9.724], [0.0, 7.716, 11.678], [2.089, 9.112, 11.736], [2.15, 10.761, 9.689], [8.639, 6.187, 13.753], [0.0, 7.697, 16.111], [2.161, 9.234, 16.102], [2.2, 10.666, 13.873], [4.321, 0.057, 9.742], [4.32, 1.51, 11.759], [6.462, 2.881, 11.724], [6.487, 4.579, 9.682], [4.32, 0.04, 13.79], [4.32, 1.499, 16.063], [6.48, 3.034, 16.113], [6.516, 4.409, 13.871], [4.32, 6.084, 9.656], [4.32, 7.68, 11.722], [6.551, 9.112, 11.736], [6.491, 10.761, 9.689], [4.318, 6.045, 13.927], [4.319, 7.701, 16.139], [6.478, 9.234, 16.102], [6.439, 10.666, 13.874], [0.0, -0.0, 18.202], [0.0, 1.527, 20.362], [2.16, 3.054, 20.362], [2.16, 4.582, 18.202], [0.0, -0.0, 22.522], [0.0, 1.527, 24.682], [2.16, 3.054, 24.682], [2.16, 4.582, 22.522], [0.0, -0.0, 26.841], [0.0, 1.527, 29.001], [2.16, 3.054, 29.001], [2.16, 4.582, 26.841], [0.0, -0.0, 31.161], [0.0, 1.527, 33.321], [2.16, 3.054, 33.321], [2.16, 4.582, 31.161], [0.0, 6.109, 18.202], [0.0, 7.636, 20.362], [2.16, 9.164, 20.362], [2.16, 10.691, 18.202], [0.0, 6.109, 22.522], [0.0, 7.636, 24.682], [2.16, 9.164, 24.682], [2.16, 10.691, 22.522], [0.0, 6.109, 26.841], [0.0, 7.636, 29.001], [2.16, 9.164, 29.001], [2.16, 10.691, 26.841], [0.0, 6.109, 31.161], [0.0, 7.636, 33.321], [2.16, 9.164, 33.321], [2.16, 10.691, 31.161], [4.32, -0.0, 18.202], [4.32, 1.527, 20.362], [6.48, 3.054, 20.362], [6.48, 4.582, 18.202], [4.32, -0.0, 22.522], [4.32, 1.527, 24.682], [6.48, 3.054, 24.682], [6.48, 4.582, 22.522], [4.32, -0.0, 26.841], [4.32, 1.527, 29.001], [6.48, 3.054, 29.001], [6.48, 4.582, 26.841], [4.32, -0.0, 31.161], [4.32, 1.527, 33.321], [6.48, 3.054, 33.321], [6.48, 4.582, 31.161], [4.32, 6.109, 18.202], [4.32, 7.636, 20.362], [6.48, 9.164, 20.362], [6.48, 10.691, 18.202], [4.32, 6.109, 22.522], [4.32, 7.636, 24.682], [6.48, 9.164, 24.682], [6.48, 10.691, 22.522], [4.32, 6.109, 26.841], [4.32, 7.636, 29.001], [6.48, 9.164, 29.001], [6.48, 10.691, 26.841], [4.32, 6.109, 31.161], [4.32, 7.636, 33.321], [6.48, 9.164, 33.321], [6.48, 10.691, 31.161]]}, "superlattice_after_relaxing": {"cell_A": [[8.639, 0.0, 0.0], [0.0, 12.218, 0.0], [0.0, 0.0, 34.401]], "symbols": ["Zn", "Se", "Zn", "Te", "Mg", "Te", "Zn", "Te", "Zn", "Se", "Zn", "Te", "Mg", "Te", "Zn", "Te", "Zn", "Se", "Zn", "Te", "Zn", "Te", "Zn", "Te", "Zn", "Te", "Zn", "Te", "Mg", "Te", "Zn", "Te", "Zn", "Se", "Zn", "Te", "Mg", "Te", "Zn", "Te", "Zn", "Se", "Zn", "Te", "Mg", "Te", "Zn", "Te", "Zn", "Se", "Zn", "Te", "Zn", "Te", "Zn", "Te", "Zn", "Te", "Zn", "Te", "Mg", "Te", "Zn", "Te", "Ga", "Sb", "Ga", "Sb", "Ga", "Sb", "Ga", "Sb", "Ga", "Sb", "Ga", "Sb", "Ga", "Sb", "Ga", "Sb", "Ga", "Sb", "Ga", "Sb", "Ga", "Sb", "Ga", "Sb", "Ga", "Sb", "Ga", "Sb", "Ga", "Sb", "Ga", "Sb", "Ga", "Sb", "Ga", "Sb", "Ga", "Sb", "Ga", "Sb", "Ga", "Sb", "Ga", "Sb", "Ga", "Sb", "Ga", "Sb", "Ga", "Sb", "Ga", "Sb", "Ga", "Sb", "Ga", "Sb", "Ga", "Sb", "Ga", "Sb", "Ga", "Sb", "Ga", "Sb"], "positions_A": [[0.003, 0.055, 1.083], [0.001, 1.495, 3.1], [2.179, 2.787, 3.154], [2.146, 4.513, 1.124], [0.001, 0.033, 5.195], [0.001, 1.478, 7.553], [2.159, 2.97, 7.524], [2.125, 4.344, 5.282], [8.639, 6.144, 1.134], [0.001, 7.643, 3.14], [2.089, 9.034, 3.167], [2.149, 10.694, 1.11], [8.64, 6.11, 5.199], [0.0, 7.627, 7.539], [2.162, 9.159, 7.522], [2.202, 10.594, 5.297], [4.322, 0.041, 1.154], [4.321, 1.423, 3.221], [6.462, 2.787, 3.154], [6.494, 4.513, 1.124], [4.321, -0.035, 5.244], [4.32, 1.438, 7.494], [6.481, 2.97, 7.524], [6.515, 4.344, 5.282], [4.32, 6.044, 1.011], [4.32, 7.596, 3.13], [6.551, 9.034, 3.167], [6.494, 10.694, 1.11], [4.32, 5.975, 5.341], [4.32, 7.623, 7.556], [6.478, 9.159, 7.522], [6.439, 10.594, 5.297], [0.003, -0.007, 9.714], [0.001, 1.513, 11.653], [2.178, 2.808, 11.688], [2.152, 4.513, 9.655], [0.0, 0.038, 13.745], [-0.0, 1.501, 16.117], [2.168, 3.021, 16.136], [2.12, 4.32, 13.838], [8.639, 6.099, 9.709], [0.0, 7.641, 11.668], [2.088, 9.039, 11.716], [2.152, 10.686, 9.665], [8.639, 6.085, 13.715], [-0.0, 7.647, 16.035], [2.161, 9.208, 16.099], [2.197, 10.594, 13.839], [4.322, -0.016, 9.72], [4.32, 1.44, 11.726], [6.463, 2.808, 11.688], [6.488, 4.513, 9.655], [4.32, -0.048, 13.74], [4.319, 1.451, 15.984], [6.471, 3.021, 16.136], [6.519, 4.32, 13.838], [4.32, 6.019, 9.646], [4.32, 7.601, 11.723], [6.552, 9.039, 11.716], [6.492, 10.686, 9.665], [4.319, 5.941, 13.911], [4.319, 7.643, 16.104], [6.478, 9.208, 16.099], [6.443, 10.594, 13.839], [-0.001, -0.005, 18.321], [-0.001, 1.625, 20.391], [2.159, 3.154, 20.374], [2.169, 4.621, 18.181], [-0.001, 0.082, 22.539], [-0.001, 1.606, 24.7], [2.159, 3.131, 24.704], [2.159, 4.66, 22.546], [-0.001, 0.079, 26.857], [-0.001, 1.602, 29.018], [2.159, 3.131, 29.025], [2.159, 4.658, 26.863], [-0.0, 0.083, 31.182], [0.0, 1.558, 33.361], [2.156, 3.062, 33.259], [2.163, 4.677, 31.175], [-0.001, 6.12, 18.259], [-0.001, 7.719, 20.368], [2.158, 9.251, 20.383], [2.161, 10.725, 18.2], [-0.001, 6.187, 22.532], [-0.001, 7.716, 24.695], [2.159, 9.244, 24.705], [2.158, 10.772, 22.545], [-0.001, 6.186, 26.857], [-0.001, 7.714, 29.022], [2.16, 9.242, 29.022], [2.158, 10.771, 26.865], [-0.0, 6.204, 31.195], [0.0, 7.657, 33.404], [2.16, 9.171, 33.281], [2.162, 10.774, 31.183], [4.319, 0.008, 18.26], [4.319, 1.623, 20.357], [6.479, 3.154, 20.374], [6.469, 4.621, 18.181], [4.319, 0.082, 22.522], [4.319, 1.604, 24.693], [6.479, 3.131, 24.704], [6.479, 4.66, 22.546], [4.319, 0.08, 26.86], [4.319, 1.602, 29.031], [6.479, 3.131, 29.025], [6.479, 4.657, 26.863], [4.32, 0.093, 31.211], [4.32, 1.558, 33.415], [6.484, 3.062, 33.259], [6.476, 4.677, 31.175], [4.319, 6.133, 18.313], [4.319, 7.729, 20.403], [6.48, 9.251, 20.383], [6.478, 10.725, 18.2], [4.319, 6.184, 22.545], [4.319, 7.717, 24.697], [6.478, 9.244, 24.705], [6.48, 10.772, 22.545], [4.319, 6.184, 26.848], [4.319, 7.716, 29.0], [6.478, 9.242, 29.022], [6.48, 10.771, 26.864], [4.32, 6.212, 31.164], [4.32, 7.654, 33.365], [6.48, 9.171, 33.281], [6.477, 10.774, 31.183]]}, "run_times": ["r²SCAN+rVV10 relaxation of a strained layer in VASP, 2 runs (4 to 32 atoms): 118 to 7,448 s each on 16 vCPUs (AMD EPYC).", "r²SCAN and HSE06 levels of a strained layer in VASP, 2 runs (4 to 32 atoms): 167 to 2,737 s each on 16 vCPUs (AMD EPYC, Intel Xeon).", "r²SCAN levels of a strained layer, without and with spin–orbit coupling, in VASP, 2 runs (4 to 32 atoms): 142 to 655 s each on 16 vCPUs (AMD EPYC).", "r²SCAN relaxation of the superlattice in VASP, 2 runs (128 atoms): 2,085 to 4,303 s each on 60 vCPUs (AMD EPYC)."]}